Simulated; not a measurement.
{"formula": "Ba3Al10TiO20", "space_group": "C2/m", "property": "effective masses", "method": {"name": "r²SCAN without spin–orbit coupling or phonons, as the bare bands' conductivity masses, averaged over each edge's carriers at 300 K", "program": "The DFT code and BoltzTraP2 26.3.1"}, "notes": ["A carrier's mass is the harmonic mean over directions.", "The distance to the next band is the least at one k-point, among the states within 0.1 eV of the edge.", "Values are capped at 50 mₑ. A heavier mass is only rough, and the interpolation's noise can make it far too light.", "Coordinates of k are in the reciprocal axes of the conventional cell.", "The remaining notes are on the crystal's structure and ground state.", "In a wide-gap oxide of Ti, V, Nb, Ta, Mo or W, the gap in r²SCAN is typically 0 to 15% below the measured edge of absorption, by our tests."], "caution": "Some of these results are doubtful; see the notes after them.", "structure": {"cell": {"a": 15.604, "b": 11.39, "c": 4.982, "beta": 107.88}, "sites": [["Ba", "2a", 0, 0, 0], ["Ba", "4i", 0.2785, 0, 0.2514], ["Al", "4h", 0, 0.3637, 0.5], ["Al", "8j", 0.1366, 0.2863, 0.1637], ["Al", "8j", 0.1466, 0.1396, 0.6589], ["Ti", "2b", 0, 0.5, 0], ["O", "4i", 0.1061, 0, 0.5339], ["O", "4i", 0.4372, 0, 0.6066], ["O", "8j", 0.071, 0.3769, 0.8875], ["O", "8j", 0.0849, 0.2552, 0.4328], ["O", "8j", 0.1387, 0.1509, 0.0015], ["O", "8j", 0.2392, 0.3563, 0.3111]], "relaxed_in": "r²SCAN", "starting_structure": "a calculated one from the Materials Project"}, "values": {"electron_mass_mₑ": 5.3, "electron_masses_by_direction_mₑ": {"along c": 1.8, "normal to the bc plane": "over 50", "along b": "over 50"}, "electron_density_of_states_mass_mₑ": 8.3, "effective_density_of_conduction_states_at_300_K_per_cm3": 6e+20, "conduction_bottom_at": "zone-boundary point k = (1, 0, −0.5)", "distance_to_the_next_conduction_band_eV": 0.19, "hole_mass_mₑ": 4.6, "hole_masses_by_direction_mₑ": {"at 24° from [101]": 2.8, "along b": 6.0, "at 25° from c": 8.0}, "hole_density_of_states_mass_mₑ": 5.2, "effective_density_of_valence_states_at_300_K_per_cm3": 3e+20, "valence_top_at": "zone-boundary point k = (1, 0, 0)", "distance_to_the_next_valence_band_eV": 0.0}, "ground_state": {"method": "r²SCAN", "program": "dft", "energy_above_hull_meV_per_atom": 9, "magnetic_order": "none"}, "notes_on_the_results": {"notes": ["Electrons, whose edge lies at the zone-boundary point k = (1, 0, −0.5): 1.76 mₑ along c, 970 normal to the bc plane and 1400 along b, with a harmonic mean of 5.25. Their density-of-states mass, with all bands and valleys, is 8.34 mₑ. At the edge's own wavevector, the next band lies 0.31 eV higher. Among the states within 0.1 eV of the edge, that vertical distance falls to about 0.19 eV."], "on_the_method": {"known_error": "We have no test on bands as narrow as its electrons' and holes', whose masses depend strongly on the functional, and whose real carriers often hop as small polarons."}}, "run_times": {"this_property": ["r²SCAN single point with band energies, 5 runs (34 atoms, 24 k-points): from 15 s (bands at 42 k-points) to 45 s (bands at 320 k-points) on 16 vCPUs (AMD EPYC), summing to 2.5 min.", "BoltzTraP2, band interpolation and Boltzmann transport (34 atoms, 10 bands, 474 irreducible k-points): 6 s on 4 vCPUs (AMD EPYC).", "Together these used 40 vCPU-minutes."]}}